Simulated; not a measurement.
{"formula": "KI", "space_group": "Fm-3m", "property": "the electronic and static permittivities, Born charges and optical vibrations at Γ", "method": {"name": "the dielectric response, starting from the crystal as relaxed in HSE06+D3", "program": "our DFT code", "run_in": "HSE06+D3", "as_run": ["Our DFT code calculated the response to a field and the vibrations at Γ by perturbation theory in HSE06+D3, for the relaxed crystal."], "by_quantity": ["birefringence: HSE06+D3, of the electrons alone, at long wavelengths; in size", "refractive index: HSE06+D3, of the electrons alone, at long wavelengths"], "in_general": "Perturbation theory gives the electronic permittivity and, except in most magnets, the Born charges. Where it can't take the ground state's functional, another stands in. Harmonic vibrations give the ions' part. Against measurements, r²SCAN's electronic permittivity was typically 5% off (HSE06's 2%), at worst 31% high or 66% low, and the top frequency 3%. Across 120 crystals, r²SCAN's static permittivity was typically 4% off below 20, and 21% above. Our DFT code gives the electrons' response and force constants. A repeat uses VASP. Our own scripts take slopes where runs give only forces or Berry phases, impose symmetry and sum rules, find the modes, and apply Gonze and Lee's formulas."}, "notes": ["Our DFT code calculated the response to a field and the vibrations at Γ by perturbation theory in HSE06+D3, for the relaxed crystal."], "structure": {"cell": {"a": 6.908}, "sites": [["K", "4a", 0, 0, 0], ["I", "4b", 0.5, 0.5, 0.5]], "relaxed_in": "HSE06+D3", "starting_structure": "a measured one from the Crystallography Open Database"}, "values": {"electronic_permittivity": 2.82, "static_permittivity": 4.7, "refractive_index": 1.68, "birefringence": 0, "lowest_optical_vibration_at_Γ_in_cm⁻¹": 115, "highest_vibration_at_Γ_without_the_longitudinal_shift_in_cm⁻¹": 115, "highest_vibration_at_Γ_with_the_longitudinal_shift_in_cm⁻¹": 149}, "notes_on_the_results": {"notes": ["Electronic permittivity ε∞, with the ions held: 2.82. Well below the gap and above the vibrations, the mean gives a refractive index of 1.680.", "Born charges in e, as means over directions: K +1.11, I −1.11.", "Static permittivity, with the ions free and the cell held: 4.68. The ions' part comes from the vibration at 115 cm⁻¹, whose kinetic energy is 76% K and 24% I.", "Optical vibrations at Γ, without the longitudinal shift, in cm⁻¹: 115* (×3). Those marked * are infrared-active. With the field that a long polar wave brings, the highest frequency in any direction is 149 cm⁻¹."]}, "run_times": {"this_calculation": ["Our DFT code, HSE06+D3 DFPT Γ-point phonons with their ground state (2 atoms, 5×5×5 k-mesh): 61 s on 16 vCPUs (Intel Xeon).", "Our DFT code, HSE06 single point (2 atoms, 3×3×3 k-mesh): 2 s on 16 vCPUs (Intel Xeon).", "Our DFT code, HSE06 DFPT permittivity and Born charges with their ground state (2 atoms, 3×3×3 k-mesh, 4×4×4 k-mesh for the field's response in a reduced basis, 3×3×3 k-mesh for the exact exchange in that response): 30 s on 16 vCPUs (Intel Xeon).", "Together these used 25 vCPU-minutes."]}}